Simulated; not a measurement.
{"formula": "MgGa2Cl8", "space_group": "C2/c", "property": "Bader charges", "method": {"name": "r²SCAN+rVV10, with Bader's analysis of the density", "program": "our DFT code", "known_error": "In our tests on over 100 crystals, our DFT code's and VASP's mean charges of an element differed by 0.01 e in the median, and by about 0.3 e at most, in perchlorates, where our DFT code's match a calculation with all the electrons."}, "notes": ["Sites are numbered by element in the order of the structure's list, and are given only where an element's atoms differ by 0.05 e or more.", "A Bader charge is not an oxidation state: in a salt it's usually smaller, and in an alloy it also counts how the atoms share the space.", "Our own script averages the atoms' charges, and gives any maximum of the density on a bond between two like atoms of a non-metal or metalloid to those atoms.", "The remaining notes are on the crystal's structure and ground state.", "The gap of a halide in r²SCAN+rVV10 is typically 25 to 35% too narrow, by our tests."], "caution": "The crystal's structure or ground state is in some doubt; see the notes after the results.", "structure": {"cell": {"a": 17.03, "b": 7.514, "c": 11.691, "beta": 131.86}, "sites": [["Mg", "4e", 0, -0.0134, 0.25], ["Ga", "8f", 0.0902, 0.2578, 0.536], ["Cl", "8f", 0.0716, 0.2273, 0.1898], ["Cl", "8f", 0.0897, 0.2552, 0.7245], ["Cl", "8f", 0.1594, 0.0124, 0.5291], ["Cl", "8f", 0.1662, 0.4937, 0.5525]], "relaxed_in": "r²SCAN+rVV10", "starting_structure": "a calculated one from the Alexandria database"}, "values": {"mean_charges_e": {"Mg": 1.74, "Ga": 1.65, "Cl": -0.63}, "charges_of_unlike_sites_e": {"Cl1": -0.65, "Cl2": -0.65, "Cl3": -0.65, "Cl4": -0.56}, "mean_basin_volumes_Å3": {"Mg": 5.5, "Ga": 10.9, "Cl": 31.3}}, "ground_state": {"method": "r²SCAN+rVV10", "program": "our DFT code", "energy_above_hull_meV_per_atom": 0, "magnetic_order": "none"}, "notes_on_the_results": {"notes": ["The remaining notes are on the crystal's structure and ground state.", "The crystal's relaxation moved far from the starting structure."]}, "run_times": {"this_property": ["Our DFT code, r²SCAN+rVV10 single point with Bader charges (22 atoms, 75 k-points): 29 s on 16 vCPUs (Intel Xeon)."]}}